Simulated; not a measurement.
{"formula": "Y4Ag3Ga", "space_group": "R-3m", "property": "Bader charges", "method": {"name": "r²SCAN, with Bader's analysis of the density", "program": "our DFT code", "known_error": "In our tests on over 100 crystals, our DFT code's and VASP's mean charges of an element differed by 0.01 e in the median, and by about 0.3 e at most, in perchlorates, where our DFT code's match a calculation with all the electrons."}, "notes": ["Sites are numbered by element in the order of the structure's list, and are given only where an element's atoms differ by 0.05 e or more.", "A Bader charge is not an oxidation state: in a salt it's usually smaller, and in an alloy it also counts how the atoms share the space.", "Our own script averages the atoms' charges, and gives any maximum of the density on a bond between two like atoms of a non-metal or metalloid to those atoms.", "Electrons between the atoms, as in an electride, count as an atom's unless the density has a maximum there."], "values": {"mean_charges_e": {"Y": 1.58, "Ag": -1.54, "Ga": -1.7}, "charges_of_unlike_sites_e": {"Ag1": -1.58, "Ag2": -1.52}, "mean_basin_volumes_Å3": {"Y": 17.2, "Ag": 29.9, "Ga": 30.6}}, "structure": {"cell": {"a": 5.103, "c": 25.147}, "sites": [["Y", "6c", 0, 0, 0.1262], ["Y", "6c", 0, 0, 0.376], ["Ag", "3a", 0, 0, 0], ["Ag", "6c", 0, 0, 0.2513], ["Ga", "3b", 0, 0, 0.5]], "relaxed_in": "r²SCAN", "starting_structure": "a calculated one from the Alexandria database"}, "ground_state": {"method": "r²SCAN", "program": "our DFT code", "energy_above_hull_meV_per_atom": 17, "magnetic_order": "none"}, "run_times": {"this_property": ["Our DFT code, r²SCAN single point with Bader charges (8 atoms, 500 k-points): 18 s on 4 vCPUs (AMD EPYC)."]}}